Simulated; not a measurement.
{"formula": "Sn3As4", "space_group": "P-43m", "property": "Seebeck coefficient against doping and temperature", "of": {"carriers": "holes"}, "method": {"name": "Boltzmann equation at a constant relaxation time, on HSE06's bands with spin–orbit coupling, as our own script fitted them to its levels and r²SCAN's", "program": "The DFT code and BoltzTraP2 26.3.1", "known_error": "In our tests on 16 doped crystals with gaps under 1 eV in r²SCAN, it missed 66 measured coefficients by 20 μV/K in the median, and nine in ten by under 70."}, "notes": ["BoltzTraP2 interpolated the bands from 214 k-points that symmetry leaves distinct, and misses further points near the edges by about 2 meV.", "Each mass is that of one parabolic band with as many holes and the same conductivity or Seebeck coefficient. Those are of the holes alone, and count the undoped crystal's own among them.", "While one sign of carrier conducts, the coefficient depends on how the relaxation time changes with energy, and not on its length. The second set of values has scattering in proportion to the density of states, which in doped crystals missed measurements by more, nearly always falling short, and sometimes had the wrong sign.", "Doping only moves the Fermi level in the static crystal's bands, which is crude at 10²¹ per cm³. Phonon drag and polarons are left out, and whether the crystal can be so doped or so heated isn't calculated."], "caution": "Some of these results are doubtful; see the notes after them.", "values": {"net_doping_per_cm3": [1e+18, 1e+19, 1e+20, 1e+21], "seebeck_coefficient_microvolt_per_K": {"300 K": [641, 443, 246, 66], "600 K": [707, 508, 310, 120], "900 K": [654, 549, 352, 160]}, "seebeck_coefficient_with_scattering_by_density_of_states_microvolt_per_K": {"300 K": [629, 432, 241, 57], "600 K": [693, 495, 297, 96], "900 K": [279, 517, 325, 124]}, "conductivity_over_relaxation_time_1e18_per_ohm_m_s": {"300 K": [0.041, 0.41, 4.1, 42], "600 K": [0.041, 0.41, 4.1, 42], "900 K": [0.045, 0.41, 4.1, 41]}, "undoped_seebeck_coefficient_microvolt_per_K": {"600 K": -346, "900 K": -220}, "undoped_seebeck_coefficient_with_scattering_by_density_of_states_microvolt_per_K": {"600 K": -848, "900 K": -554}, "undoped_conductivity_over_relaxation_time_1e18_per_ohm_m_s": {"600 K": 0.00034, "900 K": 0.022}, "undoped_carriers_of_each_sign_per_cm3": {"600 K": 2600000000000000.0, "900 K": 1.7e+17}, "fermi_level_below_the_valence_band_top_eV": {"300 K": [-0.13, -0.07, -0.01, 0.12], "600 K": [-0.31, -0.19, -0.07, 0.11], "900 K": [-0.5, -0.32, -0.14, 0.09]}, "conductivity_mass_in_electron_masses": {"300 K": [0.68, 0.68, 0.69, 0.67], "600 K": [0.68, 0.68, 0.68, 0.67], "900 K": [0.68, 0.68, 0.68, 0.69]}, "seebeck_mass_in_electron_masses": {"300 K": [3.1, 3.1, 3.1, 2.3], "600 K": [2.6, 2.6, 2.6, 2.3], "900 K": [2.4, 2.4, 2.4, 2.2]}, "highest_power_factor_over_relaxation_time_1e10_W_per_m_K2_s": {"300 K": 29, "600 K": 64, "900 K": 100}, "doping_at_that_power_factor_per_cm3": {"300 K": 3e+20, "600 K": 6e+20, "900 K": 1e+21}, "seebeck_coefficient_at_that_power_factor_microvolt_per_K": {"300 K": 163, "600 K": 159, "900 K": 160}, "gap_of_these_bands_eV": 1.09}, "structure": {"cell": {"a": 5.777}, "sites": [["Sn", "3c", 0, 0.5, 0.5], ["As", "4e", 0.2141, 0.2141, 0.2141]], "relaxed_in": "r²SCAN+rVV10", "starting_structure": "a calculated one from the Materials Project"}, "ground_state": {"method": "r²SCAN+rVV10", "program": "dft", "energy_above_hull_meV_per_atom": 14, "magnetic_order": "none"}, "notes_on_the_results": {"notes": ["The bands are r²SCAN's, corrected by a fit to HSE06's own levels at 34 k-points. Near the edges the fit misses a point that is left out of it by about 6 meV, on average.", "The bands have a gap of 1.09 eV, against a gap of 0.84 eV in r²SCAN with spin–orbit coupling.", "Within 0.3 eV of their top, the valence bands have maxima at a point near k = (0.17, 0.17, 0) (one valley, in one spin–orbit branch), at a point near k = (0.17, 0.17, 0) (12 valleys, in one spin–orbit branch, 0.01 eV lower), at Γ (one valley, 0.04 eV lower) and at a point near k = (0.5, 0.39, 0.39) (12 valleys, in one spin–orbit branch, 0.30 eV lower). Here k is in the reciprocal axes of the conventional cell. Valleys with a barrier of under 15 meV between them count as one. Where the coupling parts the spins, a valley that is named for a point may lie beside it.", "The undoped crystal's own electrons and holes change the coefficient by 10 μV/K or more up to 10¹⁸ per cm³ at 900 K, and the second set's often at heavier doping and lower temperature too. Those values hang on the gap, and on giving electrons and holes the same relaxation time.", "The undoped values hang on the gap, and the coefficient above all on the assumption that electrons and holes have the same relaxation time. At 600 K they hold only for a perfect crystal, since a real one's defects can outnumber so few carriers. At 600 K the coefficient can be tens of μV/K off, since the sums count no state over 18 kT from the Fermi level. At 300 K the gap is too wide for the sums to give them.", "The highest power factor is sought among the dopings of 10¹⁷ to 10²¹ per cm³ that give the coefficient the carriers' own sign, and leave the Fermi level within 0.5 eV of the gap. At 900 K it is still rising at one of those limits.", "The remaining notes are on the crystal's structure and ground state.", "At its size, the gap in r²SCAN+rVV10 is typically 20 to 40% too narrow, by our tests, and can be under half the real one."]}, "run_times": {"this_property": ["r²SCAN single point, 2 runs (7 atoms): 6 s (54 k-points) and 8 s (256 k-points) on 4 vCPUs (AMD EPYC).", "r²SCAN single point with band energies, 3 runs (7 atoms, 108 k-points): from 7 s (bands at 9 k-points) to 11 s (bands at 49 k-points) on 4 vCPUs (AMD EPYC), summing to 25 s.", "r²SCAN+SOC single point with band energies, 3 runs (7 atoms, 5×5×5 k-mesh): from 9 s (bands at 19 k-points) to 30 s (bands at 131 k-points) on 16 vCPUs (AMD EPYC), summing to 66 s.", "r²SCAN+SOC single point with band energies, 3 runs (7 atoms, 5×5×5 k-mesh): from 15 s (bands at 4 k-points) to 23 s (bands at 12 k-points) on 4 vCPUs (AMD EPYC), summing to 54 s.", "Gaussian-process model of a hybrid's correction to the bands, 3 runs: 2 s each on 4 vCPUs, summing to 6 s.", "HSE06+SOC single point with band energies, 2 runs (7 atoms, 3×3×3 k-mesh, light settings): 69 s (bands at 12 k-points) and 89 s (bands at 18 k-points) on 16 vCPUs (AMD EPYC).", "BoltzTraP2, band interpolation and Boltzmann transport (7 atoms, 22 bands, 214 irreducible k-points): 11 s on 4 vCPUs (Intel Xeon).", "BoltzTraP2, band interpolation and search for valleys (7 atoms, 22 bands, 214 irreducible k-points): 11 s on 4 vCPUs (Intel Xeon).", "Together these used 68 vCPU-minutes."]}}